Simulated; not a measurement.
{"formula": "Zr4PSe5", "space_group": "C2/m", "property": "surface energy and work function", "of": {"face": "(2 0 1)", "terminations": ["Se, with Zr at 1.32 Å and Zr at 2.13 Å beneath it as cut", "Se, with Se at 0.81 Å, Zr at 1.32 Å and Zr at 2.13 Å beneath it as cut"]}, "method": {"name": "r²SCAN on a slab", "program": "dft", "known_error": "In our r²SCAN tests, work functions were 0.2 eV too low on average and up to 0.7 (37 faces of 16 crystals), and five elements' mean surface energies within 21% of measurement; compounds' are untested."}, "notes": ["The surface stress is rough: in our test on one face of a metal, it went from 0.8 to 1.9 N/m with the mesh and the thickness.", "The cut isn't flat, but goes round some atoms.", "The cut breaks 8.6 Zr–Se (2.77 Å) bonds per nm², for the two new faces together.", "The slab's two sides differ, so its energy and stress are their means, and any pair of numbers is in the order of the terminations.", "The slab is bare and stoichiometric. A learned potential (PET-OMat) chose its cut and starting positions, from which r²SCAN relaxed it, with its middle held. A reconstruction may have been missed, and no other thickness was tried."], "structure": {"cell": {"a": 16.545, "b": 3.764, "c": 7.622, "beta": 102.28}, "sites": [["Zr", "4i", 0.1591, 0, 0.0794], ["Zr", "4i", 0.4993, 0, 0.7658], ["P", "2a", 0, 0, 0], ["Se", "2c", 0, 0, 0.5], ["Se", "4i", 0.3301, 0, 0.177], ["Se", "4i", 0.3341, 0, 0.6689]], "relaxed_in": "r²SCAN", "starting_structure": "a calculated one from the Alexandria database", "slab": {"atoms": 30, "thickness_A": 14.9, "surface_cell": {"a": 3.76, "b": 12.53, "gamma": 81.4}}}, "values": {"mean_surface_energy_J_per_m2": 0.57, "work_function_eV": [4.45, 5.16], "mean_tensile_surface_stress_averaged_over_directions_N_per_m": -0.1, "outer_atoms_move_out_from_slab_middle_A": [{"Se": -0.01}, {"Se": 0.07}]}, "ground_state": {"method": "r²SCAN", "program": "dft", "energy_above_hull_meV_per_atom": 32, "magnetic_order": "none"}, "run_times": {"this_property": ["The learned potential PET-OMat, first guess at the structure, which DFT may not use (10 atoms): 10 s on 4 vCPUs (AMD EPYC).", "The learned potential PET-OMat, screening and relaxations of candidate slabs, 3 runs (at most 112 atoms): from 77 s (1 face) to 4.2 min (17 faces) on 16 vCPUs (Intel Xeon), summing to 7.8 min.", "r²SCAN relaxation in a fixed cell, 3 runs (cell with vacuum): from 68 s (20 atoms, 50 k-points, 4 steps) to 1.8 min (30 atoms, 30 k-points, 5 steps) on 16 vCPUs (Intel Xeon), summing to 4.3 min.", "r²SCAN single point, 6 runs: from 28 s (10 atoms, 1,080 k-points) to 2.1 min (20 atoms, 504 k-points) on 16 vCPUs, summing to 6.9 min.", "r²SCAN single point with band energies (40 atoms, 56 k-points, bands at 20 k-points, cell with vacuum): 3.5 min on 16 vCPUs (Intel Xeon).", "Together these used 6.0 vCPU-hours.", "These runs were for 3 cuts of its faces together."]}}